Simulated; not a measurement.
{"material": "amorphous Si₆₄Mg₂₉Al₇ oxide", "nominal_atomic_percent": {"Al": 2.62, "Mg": 10.84, "O": 62.62, "Si": 23.93}, "how_its_cells_were_made": "The learned potential PET-MAD-S 1.6 cooled 6 melts of about 99 atoms (starting temperature 3800 to 4400 K) at 85 to 96 K/ps, with its pressure corrected to DFT's, to 45% of their starting temperature, and then to 300 K in a few ps. VASP, in r²SCAN+rVV10 without spin, then relaxed each glass's atoms and volume at 0 K. Springs kept the hot anions from pairing. So fast a quench leaves more disorder than a real glass has, and the composition may really crystallise or unmix.", "cell": "Number 6 of 6. One cell's values scatter about the glass's.", "atoms_in_the_cell": {"Al": 4, "Mg": 10, "O": 62, "Si": 23}, "structure": {"method": "A learned potential's quench, last relaxed in r²SCAN+rVV10 by our DFT code.", "cubic_cell_side_angstrom": 10.866, "positions_angstrom": {"Al": [[4.6, 3.39, 9.59], [2.9, 10.21, 1.02], [6.75, 5.34, 3.89], [5.58, 9.33, 10.07]], "Mg": [[8.51, 3.34, 0.8], [8.13, 8.52, 5.96], [8.45, 7.32, 3.14], [2.32, 8.59, 6.35], [9.3, 5.76, 7.71], [0.6, 4.68, 1.73], [7.08, 6.45, 10.83], [7.85, 8.33, 8.79], [1.96, 6.27, 3.63], [2.62, 9.05, 9.2]], "O": [[10.13, 1.74, 0.03], [3.97, 9.84, 10.39], [2.68, 6.91, 9.81], [8.69, 6.5, 9.56], [9.29, 8.99, 7.38], [4.1, 7.74, 5.19], [6.57, 2.48, 4.22], [9.89, 5.58, 5.94], [2.16, 10.27, 5.01], [0.44, 2.38, 8.63], [4.83, 0.54, 6.75], [8.93, 10.02, 1.87], [2.01, 4.59, 8.63], [7.0, 4.61, 0.44], [1.88, 6.31, 1.56], [3.83, 9.13, 7.54], [5.69, 4.77, 2.68], [6.1, 9.19, 5.91], [8.71, 2.34, 8.92], [6.79, 0.3, 2.99], [6.42, 9.76, 0.87], [7.45, 4.56, 7.96], [4.31, 0.23, 1.8], [8.5, 5.44, 3.64], [6.74, 4.56, 5.53], [6.18, 2.7, 9.31], [8.71, 2.36, 2.54], [2.39, 1.55, 6.45], [6.58, 7.08, 4.32], [7.18, 2.27, 6.8], [0.25, 2.61, 2.24], [3.26, 5.34, 4.78], [2.87, 6.55, 7.22], [10.27, 0.02, 8.88], [1.78, 8.87, 0.22], [0.08, 0.08, 6.4], [4.44, 3.68, 0.45], [1.74, 0.76, 0.77], [10.43, 4.77, 9.16], [1.11, 9.05, 7.88], [0.24, 9.76, 3.19], [8.47, 9.41, 10.21], [6.15, 7.73, 9.83], [9.39, 0.65, 4.02], [9.73, 4.91, 0.77], [0.25, 5.31, 3.53], [5.41, 9.09, 3.26], [1.21, 3.41, 0.05], [4.7, 2.97, 6.17], [5.22, 6.02, 6.72], [6.23, 9.9, 8.46], [6.46, 2.46, 1.58], [8.84, 8.86, 4.22], [0.2, 6.93, 10.57], [2.69, 9.25, 2.55], [4.47, 5.05, 8.97], [0.78, 1.62, 4.38], [1.53, 7.9, 4.6], [7.66, 6.88, 7.02], [9.76, 3.3, 4.61], [7.94, 7.63, 1.35], [3.68, 2.29, 8.57]], "Si": [[5.61, 10.35, 2.24], [9.55, 10.06, 3.37], [0.73, 1.95, 0.81], [9.92, 5.85, 10.35], [1.69, 7.28, 0.27], [10.21, 2.07, 3.64], [10.62, 9.9, 7.63], [10.07, 1.53, 9.26], [1.32, 0.72, 5.57], [3.1, 5.79, 8.69], [0.87, 3.76, 9.32], [8.05, 9.18, 0.81], [5.2, 9.91, 7.22], [7.34, 2.91, 8.29], [3.86, 1.83, 7.05], [3.83, 6.25, 5.91], [6.72, 5.6, 6.9], [7.2, 1.84, 2.88], [6.23, 2.93, 5.69], [9.88, 4.92, 4.5], [5.77, 3.93, 1.28], [5.51, 8.3, 4.62], [1.68, 9.27, 3.75]]}}, "density": {"method": "The volume that VASP's r²SCAN+rVV10 gave after the learned potential's quench.", "known_error": "It was 4% from the measured density (root mean square) in 45 oxide glasses and dense films.", "g_per_cm3": 2.57}, "thermal_conductivity": {"method": "Calculated by the harmonic theory of Allen and Feldman, in r²SCAN+rVV10 without spin, by our plane-wave PAW DFT code. That relaxed the cell's atoms again at its volume, to 0.003 eV/Å, and found its force constants by perturbation theory, at 500 eV and Γ. They were interpolated to 4×4×4 wavevectors, with the long-ranged forces of the Born charges. A mode's diffusivity sums its couplings to the others by the heat flux, and we gave that sum's delta function a Gaussian's standard deviation of 1.5 meV, which is four spacings of the lower half of the modes. The modes have Bose–Einstein statistics, and the structure is frozen at every temperature. Anharmonicity, the long free paths of sound waves, any electrons' heat and a film's interfaces are left out.", "known_error": "It usually reads low, and it failed its check on films. For about 55 bulk oxide glasses at room temperature, it gave a median 0.8 of the measured value, and 0.65 to 1.1 for eight in ten. About a quarter of those were measured as diffusivities, which we multiplied by our own heat capacities. For 19 oxide and nitride films the median was 0.8 too, but that range was 0.5 to 1.6, and it predicted the changes between one laboratory's films no better than assuming none. In–Zn and In–Ga–Zn oxides read 0.45 to 0.75, and no oxide of Hf or Zr could be checked. Other temperatures are nearly unchecked, and the cold values can be much lower still, as Si₃N₄'s was at 100 K.", "at_300_k_w_per_m_k": 1.01, "along_x_y_and_z_at_300_k_w_per_m_k": [0.996, 0.905, 1.13], "by_temperature_w_per_m_k": {"100 K": 0.471, "150 K": 0.682, "200 K": 0.83, "250 K": 0.935, "300 K": 1.01, "400 K": 1.11, "500 K": 1.17, "600 K": 1.21}}, "dielectric_response": {"method": "Perturbation theory in r²SCAN+rVV10 by our DFT code, on a shifted 2×2×2 mesh, with the ions' part from the harmonic modes at Γ. One soft mode can dominate that part in a cell.", "known_error": "These weren't themselves checked against measurements. In 356 oxide cells both constants were a median 2% above those of a method in VASP, whose static constant erred by about 25% against measured oxides. That one was 1.6 to 1.8 times too high for five of nine films with much La or Zr, and only 0.4 to 0.6 of the four highest measured constants, those of Nb₂O₅, SrTa₂O₆, LaLuO₃ and a bismuth borate.", "electronic_dielectric_constant": 2.41, "static_dielectric_constant": 5.48, "mean_born_charges_e": {"Al": 2.72, "Mg": 1.98, "O": -1.67, "Si": 3.16}}, "run_times": ["r²SCAN+rVV10 relaxation, perturbation theory with a field and Allen–Feldman sums in our DFT code (99 atoms): 363 s on 16 vCPUs (AMD EPYC)."]}